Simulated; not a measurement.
{"formula": "Na2LiAg3Cl6", "space_group": "C2/m", "property": "Bader charges", "method": {"name": "r²SCAN, with Bader's analysis of the density", "program": "our DFT code", "known_error": "In our tests on over 100 crystals, our DFT code's and VASP's mean charges of an element differed by 0.01 e in the median, and by about 0.3 e at most, in perchlorates, where our DFT code's match a calculation with all the electrons."}, "notes": ["A Bader charge is not an oxidation state: in a salt it's usually smaller, and in an alloy it also counts how the atoms share the space.", "Our own script averages the atoms' charges, and gives any maximum of the density on a bond between two like atoms of a non-metal or metalloid to those atoms.", "The remaining notes are on the crystal's structure and ground state.", "r²SCAN puts Cu's and Ag's filled d levels too high, so such a compound's gap is typically 1 to 2 eV too narrow, and can close."], "structure": {"cell": {"a": 6.771, "b": 11.741, "c": 6.709, "beta": 109.63}, "sites": [["Na", "4g", 0, 0.3335, 0], ["Li", "2a", 0, 0, 0], ["Ag", "2d", 0, 0.5, 0.5], ["Ag", "4h", 0, 0.1686, 0.5], ["Cl", "4i", 0.237, 0, 0.7627], ["Cl", "8j", 0.2426, 0.1603, 0.2465]], "relaxed_in": "r²SCAN", "starting_structure": "a calculated one from the Alexandria database"}, "values": {"mean_charges_e": {"Na": 0.88, "Li": 0.92, "Ag": 0.62, "Cl": -0.76}, "mean_basin_volumes_Å3": {"Na": 8.9, "Li": 4.0, "Ag": 19.5, "Cl": 28.5}}, "ground_state": {"method": "r²SCAN", "program": "our DFT code", "energy_above_hull_meV_per_atom": 17, "magnetic_order": "none"}, "run_times": {"this_property": ["Our DFT code, r²SCAN single point with Bader charges (12 atoms, 180 k-points): 12 s on 4 vCPUs (AMD EPYC)."]}}